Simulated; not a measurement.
{"formula": "ScTiO3", "space_group": "R-3", "property": "Bader charges", "method": {"name": "r²SCAN+U (U = 1.4 eV on Ti), with Bader's analysis of the density", "program": "our DFT code", "known_error": "In our tests on over 100 crystals, our DFT code's and VASP's mean charges of an element differed by 0.01 e in the median, and by about 0.3 e at most, in perchlorates, where our DFT code's match a calculation with all the electrons."}, "notes": ["A Bader charge is not an oxidation state: in a salt it's usually smaller, and in an alloy it also counts how the atoms share the space.", "Our own script averages the atoms' charges, and gives any maximum of the density on a bond between two like atoms of a non-metal or metalloid to those atoms.", "The remaining notes are on the crystal's structure and ground state.", "r²SCAN+U can choose the wrong magnetic order, or give one to a crystal that really has none.", "A U can give moments to a compound with one d electron that really has none, as it does the metal SrVO₃, and VO₂, whose ions really pair."], "structure": {"cell": {"a": 5.281, "c": 13.923}, "sites": [["Sc", "6c", 0, 0, 0.1443], ["Ti", "6c", 0, 0, 0.3501], ["O", "18f", 0.005, 0.3061, 0.2522]], "relaxed_in": "r²SCAN+U (U = 1.4 eV on Ti)", "starting_structure": "a calculated one from the Alexandria database"}, "values": {"mean_charges_e": {"Sc": 2.07, "Ti": 2.07, "O": -1.38}, "mean_basin_volumes_Å3": {"Sc": 8.5, "Ti": 8.3, "O": 13.1}}, "ground_state": {"method": "r²SCAN+U", "program": "our DFT code", "energy_above_hull_meV_per_atom": 33, "magnetic_order": "antiferromagnetic"}, "run_times": {"this_property": ["Our DFT code, r²SCAN+U single point with Bader charges (20 atoms, 196 k-points, spin-polarised): 14 s on 16 vCPUs (AMD EPYC)."]}}